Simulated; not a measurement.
{"formula": "Ca2Ni4GaSn3", "space_group": "P-4m2", "property": "electric field gradients and quadrupole couplings", "method": {"name": "r²SCAN", "program": "our DFT code", "known_error": "In our tests on 74 crystals, 83 quadrupole couplings of various elements lay typically 10% from the measured ones, and within 25% four times in five, though small ones can be far off."}, "notes": ["The gradients are for atoms at rest. Vzz is the tensor's principal value of largest size. A coupling is the size of eQVzz/h, for the isotope's tabulated quadrupole moment Q (Stone, IAEA, INDC(NDS)-0833, 2021). A site's number counts its element's sites in the structure's order.", "Spin–orbit coupling is left out, which can move the gradients at and beside Sn. In our tests it moved some heavy elements' by next to nothing, and Bi's in Bi₂Se₃ by over half."], "caution": "Some of these results are doubtful; see the notes after them.", "values": {"sites": {"Ca": {"Vzz_1e21_V_per_m2": 0.54, "asymmetry": 0.21, "isotope": "43Ca", "quadrupole_coupling_size_MHz": 0.537, "highest_NQR_line_MHz": 0.115}, "Ni1": {"Vzz_1e21_V_per_m2": null}, "Ni2": {"Vzz_1e21_V_per_m2": null}, "Ni3": {"Vzz_1e21_V_per_m2": 1.43, "asymmetry": 0.02, "isotope": "61Ni", "quadrupole_coupling_size_MHz": 5.62, "highest_NQR_line_MHz": 2.81}, "Ga": {"Vzz_1e21_V_per_m2": -1.9, "asymmetry": 0.0, "Vzz_axis": "along c", "isotope": "69Ga", "quadrupole_coupling_size_MHz": 7.85, "highest_NQR_line_MHz": 3.93}, "Sn1": {"Vzz_1e21_V_per_m2": -7.61, "asymmetry": 0.0}, "Sn2": {"Vzz_1e21_V_per_m2": -0.26, "asymmetry": 0.47}}}, "structure": {"cell": {"a": 4.312, "c": 10.165}, "sites": [["Ca", "2g", 0, 0.5, 0.2491], ["Ni", "1a", 0, 0, 0], ["Ni", "1b", 0.5, 0.5, 0], ["Ni", "2g", 0, 0.5, 0.6239], ["Ga", "1c", 0.5, 0.5, 0.5], ["Sn", "1d", 0, 0, 0.5], ["Sn", "2g", 0, 0.5, 0.8711]], "relaxed_in": "r²SCAN", "starting_structure": "a calculated one from the Alexandria database"}, "ground_state": {"method": "r²SCAN", "program": "our DFT code", "energy_above_hull_meV_per_atom": 58, "magnetic_order": "none"}, "notes_on_the_results": {"notes": ["In 10²¹ V/m², Vzz comes out as +0.06 (asymmetry 0.00) at Ni1 and +0.18 (asymmetry 0.00) at Ni2. That isn't given as a value, since it changes much with the k-points.", "By Löwdin's projections, Ga's p orbital along the axis of Vzz holds 0.90 electrons, and the two across it 0.76 each on average. These counts move charge from anions to cations, so they compare only between sites with like neighbours, and to about 0.03 electron. In our tests an imbalance of under 0.2 electron followed the gradient poorly.", "The gradient at Ni3 is less sure than the known error says. In our repeats of gradients over 0.3 × 10²¹ V/m² that passed our other checks, our DFT code's and VASP's sizes differed by over a quarter at 17 of 48 sites of Ni and 12 of 44 of Ir, against 4% of all others.", "At Ca, Ni3, Sn1 and Sn2, a coarser mesh of k-points may change the gradient by up to a quarter, or by 0.04 × 10²¹ V/m² where it is small."]}, "run_times": {"this_property": ["Our DFT code, r²SCAN single point with electric field gradients (10 atoms, 2,048 k-points): 66 s on 16 vCPUs (Intel Xeon).", "Our DFT code, r²SCAN single point with electric field gradients (10 atoms, 968 k-points): 1.8 min on 4 vCPUs (Intel Xeon).", "Our DFT code, r²SCAN single point (10 atoms, 486 k-points): 97 s on 4 vCPUs (Intel Xeon).", "Together these used 31 vCPU-minutes."]}}